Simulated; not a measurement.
{"formula": "Na3Tl(NO3)4", "space_group": "R32", "property": "refractive index and optical absorption", "method": {"name": "r²SCAN by independent particles, moved to HSE06's gap, without excitons, local fields, phonons or spin–orbit coupling", "program": "dft", "known_error": "In our tests on 54 crystals with direct gaps over 1.2 eV, it missed the refractive index measured below the gap by 3% on average, while Abbe numbers were about a quarter too high, and absorption near the edge was often only half the measured."}, "notes": ["Local fields, which are strong in a molecule or a molecular ion, would lower the index most along its bonds, and can halve the birefringence. If p, d or f levels of Tl form a band edge, spin–orbit coupling mixes them, which can brighten a weak or forbidden transition, though not one that parity forbids.", "The nitrate ion also absorbs light near 4.1 eV, by an excitation within the ion, which a band gap leaves out (in water at 303 nm: Holliman et al., 2017, Sci. Rep. 7, 11105).", "Coordinates of k are in the reciprocal axes of the conventional cell.", "The remaining notes are on the crystal's structure and ground state.", "The gap in r²SCAN is typically 20 to 30% too narrow, by our tests."], "values": {"refractive_index_at_long_wavelengths": 1.64, "electronic_permittivity": 2.7, "refractive_index_at_589_nm": 1.67, "refractive_index_at_589_nm_by_polarisation": {"across c": 1.77, "along c": 1.45}, "birefringence_at_long_wavelengths": 0.293, "birefringence_at_589_nm": 0.321, "abbe_number": 28, "onset_of_direct_absorption_at_1_per_μm_eV": 4.83, "onset_above_band_gap_eV": 0.0, "onset_of_direct_absorption_at_10_per_μm_eV": 4.93, "direct_absorption_at_589_nm_per_μm": 0, "efficiency_of_an_ideal_solar_cell_0.5_μm_thick_by_direct_absorption_percent": 0.0}, "structure": {"cell": {"a": 10.423, "c": 8.771}, "sites": [["Na", "9d", 0.5347, 0, 0], ["Tl", "3a", 0, 0, 0], ["N", "3b", 0, 0, 0.5], ["N", "9e", 0.467, 0, 0.5], ["O", "9e", 0.5876, 0, 0.5], ["O", "9e", 0.8798, 0, 0.5], ["O", "18f", 0.0158, 0.2163, 0.8054]], "relaxed_in": "r²SCAN", "starting_structure": "a calculated one from the Alexandria database"}, "ground_state": {"method": "r²SCAN", "program": "dft", "energy_above_hull_meV_per_atom": 17, "magnetic_order": "none"}, "notes_on_the_results": {"notes": ["Every transition is moved up by 1.20 eV, which makes the least direct gap 4.83 eV, as in HSE06. That is also its band gap.", "The transition across r²SCAN's least direct gap, at a point near k = (0.4, 0.6, 0.01), is weak: its Kane energy 2|p|²/m is 0.07 eV, as a mean over polarisations (0.09 across c and 0.01 along c). The first transition at that point whose mean Kane energy is 1 eV or more lies 1.99 eV higher. But absorption is strong just above that gap, so the transition across the least direct gap doesn't describe the edge.", "The polarisations' onsets lie close together: their spread, from where one reaches 1 per μm to where all do, is 0.08 eV.", "Up to 12 eV, the mean ε₂, smoothed by 0.1 eV, has 6 peaks, of which the lowest in energy and the most prominent are 2.0 at 5.1 eV, 1.6 at 5.7 eV, 6.4 at 7.0 eV and 1.4 at 8.0 eV.", "The onsets share the error of HSE06's gap. In our tests on crystals other than halides to which it gave 4 to 6 eV, HSE06 missed 14 measured band gaps by 0.4 eV on average, nearly always too narrow, and 28 edges of absorption by as much, either way."]}, "run_times": {"this_property": ["HSE06 single point with band energies (20 atoms, 3×3×3 k-mesh, bands at 5 k-points): 89 s on 16 vCPUs (Intel Xeon).", "r²SCAN single point with independent-particle optics (20 atoms, 80 k-points, 126 bands, k·p interpolation between the k-points): 1.8 min on 4 vCPUs (Intel Xeon).", "r²SCAN single point with independent-particle optics (20 atoms, 80 k-points, 1 k-point for the optics, 35 empty bands): 42 s on 4 vCPUs (Intel Xeon).", "Together these used 34 vCPU-minutes."]}}